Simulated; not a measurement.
{"formula": "VFeRuSi", "space_group": "F-43m", "property": "plasma frequency and Fermi velocity", "method": {"name": "r²SCAN", "program": "The DFT code and BoltzTraP2 26.3.1", "known_error": "In our tests on 28 metals, its plasma frequencies missed the measured ones by 13% in the median and were mostly too high, most of all in the magnets Fe and FeSn, at 1.7 and 2.6 times the measured."}, "notes": ["BoltzTraP2 interpolated the bands from 486 irreducible k-points. The sums over the Fermi surface are at 300 K, without spin–orbit coupling, averaged over magnetic domains. The plasma frequency is Drude's, unscreened. All electrons are taken to have one mean free path λ, which isn't calculated. Correlations that make electrons heavier are left out.", "These are the figures of the magnetic order that is given, and can change much with that order.", "The remaining notes are on the crystal's structure and ground state.", "r²SCAN puts the magnetic metals Cr, Fe and Co too low in energy beside many of their compounds, so one that has been made can seem unstable, most of all where that element is among its competing phases.", "r²SCAN can give a metal moments that are too large, or that the real one lacks, and can choose the wrong order."], "caution": "The crystal's structure or ground state is in some doubt; see the notes after the results.", "values": {"plasma_frequency_eV": 2.7, "rms_fermi_velocity_1e5_m_per_s": 2.56, "resistivity_times_mean_free_path_1e-16_ohm_m2": 18.8}, "structure": {"cell": {"a": 5.797}, "sites": [["V", "4a", 0, 0, 0], ["Fe", "4c", 0.25, 0.25, 0.25], ["Ru", "4d", 0.75, 0.75, 0.75], ["Si", "4b", 0.5, 0.5, 0.5]], "relaxed_in": "r²SCAN", "starting_structure": "a calculated one from the Open Quantum Materials Database"}, "ground_state": {"method": "r²SCAN", "program": "dft", "energy_above_hull_meV_per_atom": 38, "magnetic_order": "antiferromagnetic"}, "notes_on_the_results": {"notes": ["On their own k-mesh, these sums have 0.52 states per eV and atom at the Fermi level.", "The remaining notes are on the crystal's structure and ground state.", "In its magnetic order, a distortion strains the crystal by up to 1.9%, which is averaged out in the structure that is given."]}, "run_times": {"this_property": ["r²SCAN single point with band energies, 5 runs (8 atoms, 864 k-points, spin-polarised): from 19 s (bands at 84 k-points) to 30 s (bands at 320 k-points) on 16 vCPUs (AMD EPYC), summing to 2.1 min.", "BoltzTraP2, band interpolation and Boltzmann transport, 3 runs (8 atoms, 10 bands): from 3 s (84 irreducible k-points) to 5 s (486 irreducible k-points) on 4 vCPUs (AMD EPYC), summing to 12 s.", "Together these used 34 vCPU-minutes."]}}